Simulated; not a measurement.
{"formula": "VCuSb", "space_group": "I4/mmm", "property": "magnetocrystalline anisotropy and orbital moments", "method": {"name": "r²SCAN with spin–orbit coupling, in the projected form, by second variation, summed by tetrahedra, without the spins' canting", "program": "dft", "known_error": "On 20 ferromagnetic metals in our tests, given their measured structures and orders, it had the measured easy direction for 16 and the anisotropy constant within a factor of two for 10, but another order can reverse its sign. r²SCAN has no unique form for spins that can tilt. On 60 random magnets with small cells, in the DFT code but with smearing, older PAW data and coarser k-meshes, the spin–orbit part in its multicollinear form, which we trust less, differed from the projected form's by a median of 21%, and had the other sign for 6."}, "notes": ["In the calculated order, spins are opposed in all of the V–V pairs at 2.77 Å and in none at 3.92 Å. The real crystal's pattern can be another.", "The anisotropy is for 0 K, and includes the dipolar energy. We haven't tested the orbital moments against measurements."], "caution": "The crystal's structure or ground state is in some doubt; see the notes after the results.", "structure": {"cell": {"a": 3.923, "c": 13.074}, "sites": [["V", "4c", 0, 0.5, 0], ["Cu", "4e", 0, 0, 0.1401], ["Sb", "4e", 0, 0, 0.3456]], "relaxed_in": "r²SCAN", "starting_structure": "a calculated one from the Alexandria database"}, "values": {"anisotropy_constant_MJ_per_m3": 0.25, "anisotropy_energy_meV_per_magnetic_atom": 0.079, "easy_axis": "c", "direction_is_clear_of_the_k_point_error": true, "orbital_moments_μB": {"spins along c": {"V": -0.031}, "spins along a": {"V": -0.017}}}, "ground_state": {"method": "r²SCAN", "program": "dft", "energy_above_hull_meV_per_atom": 55, "magnetic_order": "antiferromagnetic"}, "notes_on_the_results": {"notes": ["Spin–orbit coupling is added to the collinear state by second variation. In r²SCAN the spin moments within atomic spheres are V ±1.47 μB.", "The easy axis is c. Spins at right angles to it, along a, cost 0.079 meV per magnetic atom more, so K = 0.251 MJ/m³, to within about 0.025 from the k-points and how they are summed.", "In meV per magnetic atom, the energy along a less that along c is made of +0.063 from spin–orbit coupling in second variation with smearing, +0.003 from removing the smearing and +0.013 from the dipolar fields between the atoms (without a sample's shape). Half the change in each element's spin–orbit energy is V +0.041, Cu +0.002, Sb +0.020. That splits what two elements cause together equally between them, and would add up to the first part if second order were exact.", "Orbital moments are means over a site's atoms, projected on orthogonalised (Löwdin) atomic orbitals, in second variation, and positive where parallel to the atom's spin.", "The dipolar part is summed over the spin density of the run without spin–orbit coupling. It leaves out each atom's field on itself, taking an atom to be all the points that lie nearest to it. With touching spheres as the atoms, it would be +0.014 meV per magnetic atom, in place of +0.013.", "In its projected form, r²SCAN sees the spin density only along the direction that is being tested, so a tilt of the spins away from that direction has no exchange field. Symmetry lets the spins cant when they lie along some of these directions. The projected form leaves out the energy of that canting, which can exceed the whole anisotropy, and reverse its sign.", "The finest k-mesh has 4,096 points. The directions' energies are summed on it by tetrahedra, which have no smearing but converge more slowly with the k-mesh. The density, the spin and orbital moments and the elements' shares have a Gaussian smearing of 0.1 eV. The PAW data and the cutoff, of 495 eV, are the defaults of the DFT code.", "The remaining notes are on the crystal's structure and ground state.", "Only some starts reach its moments, and DFT often gives such a metal moments that the real one lacks, so this one's may not be real."]}, "run_times": {"this_property": ["r²SCAN single point (6 atoms, 512 k-points, spin-polarised): 52 s on 4 vCPUs (Intel Xeon).", "NumPy and SciPy, dipolar sum over the spin density: 6 s on 4 vCPUs (Intel Xeon).", "r²SCAN single point with force-theorem magnetic anisotropy, continued from the converged state, 2 runs (6 atoms, 512 k-points, spin-polarised): 2.8 min and 8.5 min (4,096-point k-mesh for the non-self-consistent bands) on 4 vCPUs (Intel Xeon).", "Together these used 49 vCPU-minutes."]}}